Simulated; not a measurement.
{"formula": "Ba2AuGa4Ge3", "space_group": "P-4m2", "property": "optical response and colour of a metal", "method": {"name": "r²SCAN", "program": "dft", "known_error": "In our tests on 21 metals, its reflectance near 633 nm missed the measured one by 4 percentage points in the median, but by 19 to 28 in copper, TiN and AuAl₂, and in an earlier test by 38 in VN."}, "notes": ["The spectrum is that of independent particles, without local fields or spin–orbit coupling. The free electrons' damping isn't calculated, but taken as 0.1 eV. The transitions between bands are smeared by 0.1 eV, and their lifetimes, which would smooth peaks and dips, are left out.", "A reflectance is a flat surface's at normal incidence, and the colour is that of its mirror reflection in daylight. They and ε are means over polarisations. The film is free-standing and has that mean ε, and the sunlight is AM1.5G. The sphere is far smaller than the wavelength, and a value for a range is a mean over photon energy. The dip is the lowest clear local minimum from 390 to 750 nm, and its place is only rough.", "The lowest plasmon is taken as the first energy at which ε₁ rises through zero with an ε₂ under 2, or under 5 if that zero is sharp. The strongest peak of energy loss can lie far higher. Over 8 eV ε₁ often grazes zero, so the plasmon can be many eV wide, and another zero could have counted. Its energy hasn't been tested against measurement."], "structure": {"cell": {"a": 4.7, "c": 10.367}, "sites": [["Ba", "2g", 0, 0.5, 0.2485], ["Au", "1a", 0, 0, 0], ["Ga", "1c", 0.5, 0.5, 0.5], ["Ga", "1d", 0, 0, 0.5], ["Ga", "2g", 0, 0.5, 0.8792], ["Ge", "1b", 0.5, 0.5, 0], ["Ge", "2g", 0, 0.5, 0.6246]], "relaxed_in": "r²SCAN", "starting_structure": "a calculated one from the Alexandria database"}, "values": {"unscreened_plasma_energy_of_free_electrons_eV": 3.69, "least_unscreened_plasma_energy_over_polarisations_eV": 1.48, "polarisation_of_plasmon_and_onset": "across c", "lowest_plasmon_eV": 12.3, "interband_onset_eV": null, "reflectance_percent": {"450 nm": 57, "550 nm": 54, "633 nm": 58, "650 nm": 60}, "permittivity_at_633_nm": {"ε1": -2.5, "ε2": 20}, "dip_in_reflectance": {"wavelength_nm": 530, "reflectance_percent": 54}, "interband_ε2": {"0.5 eV": 72, "0.75 eV": 38, "1 eV": 31, "1.25 eV": 26, "1.5 eV": 27, "2 eV": 20, "3 eV": 16, "5 eV": 6.4}, "plasmonic_quality_−ε1/ε2_at_633_nm": 0.12, "colour_CIELAB": {"L*": 79, "a*": 2, "b*": -2, "C*": 3}, "sunlight_absorbed_by_an_opaque_piece_percent": 39, "daylight_through_a_10_nm_film_percent": 22, "width_of_hyperbolic_range_eV": 0.0, "absorption_of_a_small_sphere_in_water_um2_per_um3": {"400 to 700 nm": 13, "700 to 1350 nm": 4.5}, "mean_interband_ε2_from_800_to_2500_nm": 34}, "ground_state": {"method": "r²SCAN", "program": "dft", "energy_above_hull_meV_per_atom": 69, "magnetic_order": "none"}, "notes_on_the_results": {"notes": ["The free electrons' plasma energy is 3.69 eV (4.4 across c and 1.5 along c). The plasmon is given for light polarised across c, where the crystal conducts best. With the transitions between bands, the lowest plasmon lies at 12.30 eV, where that polarisation's ε₁ rises through zero and ε₂, with the free electrons' part, is 0.57.", "For light polarised across c, the ε₂ of the transitions between bands is already over 1 at 0.3 eV, the lowest energy that is looked at, so no onset is given. A clear window, in which it stays under 1 just above the plasmon, is looked for only where the plasmon lies under 5 eV.", "At 633 nm, by axis, ε is −6.4 + 19i across c and 5.4 + 24i along c. Depending on the polarisation, it reflects 60% across c and 54% along c, a contrast of 7 points by the unrounded values.", "The absorption of a small sphere of it in water has no strong, clear peak between 0.5 and 5 eV, but rises to 82 μm² per μm³ by 5 eV. The sphere's plasmon needs ε₁ near −3.5 and a small ε₂.", "From 0.3 eV, the lowest energy that is looked at, to 2.64 eV, ε₁ is negative for one polarisation and positive for another. But to count as hyperbolic it has to be larger in size than ε₂ in both, and no such range is 0.05 eV wide. Within that stretch it comes nearest at 0.76 eV, where ε is −41 + 47i across c and 24 + 28i along c."]}, "run_times": {"this_property": ["r²SCAN single point with independent-particle optics (10 atoms, 294 k-points, 147-point k-mesh for the optics, 143 bands, k·p interpolation between the k-points): 93 s on 4 vCPUs (AMD EPYC)."]}}